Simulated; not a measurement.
{"formula": "Zr2BiSb2", "space_group": "P4/mbm", "property": "plasma frequency and Fermi velocity", "method": {"name": "r²SCAN", "program": "The DFT code and BoltzTraP2 26.3.1", "known_error": "In our tests on 28 metals, its plasma frequencies missed the measured ones by 13% in the median and were mostly too high, most of all in the magnets Fe and FeSn, at 1.7 and 2.6 times the measured."}, "notes": ["BoltzTraP2 interpolated the bands from 1422 irreducible k-points. The sums over the Fermi surface are at 300 K, without spin–orbit coupling. The plasma frequency is Drude's, unscreened. All electrons are taken to have one mean free path λ, which isn't calculated. Correlations that make electrons heavier are left out."], "values": {"plasma_frequency_eV": 2.99, "rms_fermi_velocity_1e5_m_per_s": 4.18, "resistivity_times_mean_free_path_1e-16_ohm_m2": 25.2, "lowest_plasma_frequency_eV": 2.81, "highest_plasma_frequency_eV": 3.31, "resistivity_times_mean_free_path_along_best_axis_1e-16_ohm_m2": 21.6, "resistivity_times_mean_free_path_along_worst_axis_1e-16_ohm_m2": 27.4}, "structure": {"cell": {"a": 8.073, "c": 3.793}, "sites": [["Zr", "4g", 0.1515, 0.6515, 0], ["Bi", "2a", 0, 0, 0], ["Sb", "4h", 0.3584, 0.8584, 0.5]], "relaxed_in": "r²SCAN", "starting_structure": "a calculated one from the Alexandria database"}, "ground_state": {"method": "r²SCAN", "program": "dft", "energy_above_hull_meV_per_atom": 98, "magnetic_order": "none"}, "notes_on_the_results": {"notes": ["The plasma frequency is 2.81 eV in the ab plane and 3.31 along c, with a root mean square of 2.99. On their own k-mesh, these sums have 0.48 states per eV and atom at the Fermi level.", "The resistivity times λ is 27.4 × 10⁻¹⁶ Ω m² in the ab plane and 21.6 along c, with a harmonic mean of 25.2.", "The remaining notes are on the crystal's structure and ground state.", "Spin–orbit coupling takes the ground state's density of states at the Fermi level from 0.48 to 0.58 per eV per atom."]}, "run_times": {"this_property": ["r²SCAN single point with band energies (10 atoms, 192 k-points, bands at 42 k-points): 25 s on 4 vCPUs (Intel Xeon).", "r²SCAN single point with band energies, 8 runs (10 atoms, 192 k-points): from 9 s (bands at 99 k-points) to 30 s (bands at 1,422 k-points) on 16 vCPUs (Intel Xeon), summing to 2.8 min.", "BoltzTraP2, band interpolation and Boltzmann transport, 5 runs (10 atoms, 5 bands): from 3 s (42 irreducible k-points) to 13 s (1,422 irreducible k-points) on 4 vCPUs (Intel Xeon), summing to 26 s.", "Together these used 48 vCPU-minutes."]}}